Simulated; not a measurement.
{"formula": "La2Co3", "space_group": "Cmce", "property": "surface energy and work function", "of": {"face": "(0 0 1)", "termination": "half a plane of Co, with La at 0.70 Å beneath it as cut"}, "method": {"name": "r²SCAN on a slab", "program": "dft", "known_error": "In our r²SCAN tests on four faces of Fe and Ni, work functions were 0.25 to 1.0 eV too low, and Fe's mean surface energy matched measurement; other magnets' are untested."}, "notes": ["Those differ slightly, which adds to the error of any difference between the runs, and can by itself fail a check.", "The slab was started in the crystal's magnetic order, and no other was tried at the face.", "The surface stress is rough: in our test on one face of a metal, it went from 0.8 to 1.9 N/m with the mesh and the thickness.", "The moments are sizes, for each element's outermost atoms, however deep those lie. Each is within a sphere whose radius is about 0.4 of its atom's shortest bond, so a change in that bond at the face changes the value by that alone.", "The cut leaves half of one plane on each side, and a face that ends in a whole plane can have very different values.", "The cut breaks 27.8 La–Co (2.99 to 3.66 Å), 11.9 La–La (3.40 to 3.57 Å) and 8.0 Co–Co (2.43 Å) bonds per nm², for the two new faces together.", "The slab is bare and stoichiometric. A learned potential (PET-OMat) chose its cut and starting positions, from which r²SCAN relaxed it. A reconstruction may have been missed, and no other thickness was tried.", "The remaining notes are on the crystal's structure and ground state.", "r²SCAN puts the magnetic metals Cr, Fe and Co too low in energy beside many of their compounds, so one that has been made can seem unstable, most of all where that element is among its competing phases.", "r²SCAN can give a metal moments that are too large, or that the real one lacks, and can choose the wrong order."], "caution": "Some of these results are doubtful; see the notes after them.", "structure": {"cell": {"a": 4.804, "b": 10.465, "c": 7.947}, "sites": [["La", "8f", 0, 0.1569, 0.4118], ["Co", "4a", 0, 0, 0], ["Co", "8e", 0.25, 0.4317, 0.25]], "relaxed_in": "r²SCAN", "starting_structure": "a measured one from the Crystallography Open Database", "slab": {"atoms": 40, "thickness_A": 15.9, "surface_cell": {"a": 4.8, "b": 10.46, "gamma": 90.0}}}, "values": {"surface_energy_J_per_m2": 1.0, "work_function_eV": 2.38, "tensile_surface_stress_averaged_over_directions_N_per_m": 1.6, "outer_atoms_move_out_from_slab_middle_A": {"Co": -0.94}, "moment_within_spheres_of_topmost_atoms_μB": {"Co": 0.59}, "their_moment_within_spheres_in_the_crystal_μB": {"Co": 1.6}}, "ground_state": {"method": "r²SCAN", "program": "dft", "energy_above_hull_meV_per_atom": 37, "magnetic_order": "antiferromagnetic"}, "notes_on_the_results": {"notes": ["Relaxing forms new La–Co bonds of 2.27 Å in place of severed ones.", "It moves La atoms by up to 3.1 Å, so the values are of a face that has rearranged, and may no longer end as it was cut."]}, "run_times": {"this_property": ["The learned potential PET-OMat, first guess at the structure, which DFT may not use (20 atoms): 9 s on 4 vCPUs (Intel Xeon).", "The learned potential PET-OMat, screening and relaxations of candidate slabs, 3 runs (at most 96 atoms): from 68 s (1 face) to 4.2 min (11 faces) on 16 vCPUs (AMD EPYC), summing to 9.2 min.", "r²SCAN relaxation in a fixed cell, 2 runs (spin-polarised, cell with vacuum): 94 s (20 atoms, 40 k-points, 5 steps) and 10 min (40 atoms, 32 k-points, 8 steps) on 16 vCPUs (AMD EPYC).", "r²SCAN single point, 3 runs (20 atoms, spin-polarised): from 72 s (84 k-points, cell with vacuum) to 1.8 min (588 k-points) on 16 vCPUs (AMD EPYC), summing to 4.6 min.", "r²SCAN single point (40 atoms, 72 k-points, spin-polarised, cell with vacuum): 74 min on 16 vCPUs (AMD EPYC).", "r²SCAN relaxation in a fixed cell, unfinished, 2 runs (60 atoms, 16 k-points, spin-polarised, cell with vacuum): 5.0 h each on 16 vCPUs (AMD EPYC).", "Together these used 186 vCPU-hours.", "These runs were for 4 cuts of its faces together."]}}